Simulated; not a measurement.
{"formula": "Ge3As2Te6", "space_group": "R3m", "property": "electric field gradients and quadrupole couplings", "method": {"name": "r²SCAN+rVV10", "program": "dft", "known_error": "In our tests on 74 crystals, 83 quadrupole couplings of various elements lay typically 10% from the measured ones, and within 25% four times in five, though small ones can be far off."}, "notes": ["The gradients are for atoms at rest. Vzz is the tensor's principal value of largest size. A coupling is the size of eQVzz/h, for the isotope's tabulated quadrupole moment Q (Stone, IAEA, INDC(NDS)-0833, 2021). A site's number counts its element's sites in the structure's order.", "Spin–orbit coupling is left out, which can move the gradients at and beside Te. In our tests it moved some heavy elements' by next to nothing, and Bi's in Bi₂Se₃ by over half."], "caution": "Some of these results are doubtful; see the notes after them.", "structure": {"cell": {"a": 4.1, "c": 62.439}, "sites": [["Ge", "3a", 0, 0, 0], ["Ge", "3a", 0, 0, 0.0969], ["Ge", "3a", 0, 0, 0.2733], ["As", "3a", 0, 0, 0.5476], ["As", "3a", 0, 0, 0.823], ["Te", "3a", 0, 0, 0.1855], ["Te", "3a", 0, 0, 0.3565], ["Te", "3a", 0, 0, 0.4644], ["Te", "3a", 0, 0, 0.6303], ["Te", "3a", 0, 0, 0.7403], ["Te", "3a", 0, 0, 0.9065]], "relaxed_in": "r²SCAN+rVV10", "starting_structure": "a calculated one from the Alexandria database"}, "values": {"sites": {"Ge1": {"Vzz_1e21_V_per_m2": -2.05, "asymmetry": 0.0, "isotope": "73Ge", "quadrupole_coupling_size_MHz": 9.7, "highest_NQR_line_MHz": 1.62}, "Ge2": {"Vzz_1e21_V_per_m2": -1.92, "asymmetry": 0.0, "isotope": "73Ge", "quadrupole_coupling_size_MHz": 9.08, "highest_NQR_line_MHz": 1.51}, "Ge3": {"Vzz_1e21_V_per_m2": -1.63, "asymmetry": 0.0, "isotope": "73Ge", "quadrupole_coupling_size_MHz": 7.74, "highest_NQR_line_MHz": 1.29}, "As1": {"Vzz_1e21_V_per_m2": 2.16, "asymmetry": 0.0, "Vzz_axis": "along c", "isotope": "75As", "quadrupole_coupling_size_MHz": 16.2, "highest_NQR_line_MHz": 8.11}, "As2": {"Vzz_1e21_V_per_m2": 1.76, "asymmetry": 0.0, "Vzz_axis": "along c", "isotope": "75As", "quadrupole_coupling_size_MHz": 13.3, "highest_NQR_line_MHz": 6.63}, "Te1": {"Vzz_1e21_V_per_m2": 6.42, "asymmetry": 0.0}, "Te2": {"Vzz_1e21_V_per_m2": -8.45, "asymmetry": 0.0}, "Te3": {"Vzz_1e21_V_per_m2": -4.29, "asymmetry": 0.0}, "Te4": {"Vzz_1e21_V_per_m2": -3.99, "asymmetry": 0.0}, "Te5": {"Vzz_1e21_V_per_m2": -8.64, "asymmetry": 0.0}, "Te6": {"Vzz_1e21_V_per_m2": -2.09, "asymmetry": 0.0}}}, "ground_state": {"method": "r²SCAN+rVV10", "program": "dft", "energy_above_hull_meV_per_atom": 21, "magnetic_order": "none"}, "notes_on_the_results": {"notes": ["At As1, a coarser mesh of k-points changes the gradient by 7%.", "By Löwdin's projections, As1's p orbital along the axis of Vzz holds 1.01 electrons, and the two across it 1.03 each on average; As2's p orbital along the axis of Vzz holds 1.02 electrons, and the two across it 1.04 each on average. These counts move charge from anions to cations, so they compare only between sites with like neighbours, and to about 0.03 electron. In our tests an imbalance of under 0.2 electron followed the gradient poorly.", "At Ge1, Ge2, Ge3, Te1, Te2, Te3, Te4, Te5 and Te6, a coarser mesh of k-points may change the gradient by up to a quarter, or by 0.04 × 10²¹ V/m² where it is small.", "The remaining notes are on the crystal's structure and ground state.", "Spin–orbit coupling takes the ground state's density of states at the Fermi level from 0.08 to 0.05 per eV per atom."]}, "run_times": {"this_property": ["r²SCAN+rVV10 single point with electric field gradients, 2 runs (11 atoms): 22 s (361 k-points) and 25 s (625 k-points) on 16 vCPUs (AMD EPYC).", "r²SCAN+rVV10 single point (11 atoms, 361 k-points): 21 s on 16 vCPUs (AMD EPYC).", "Together these used 18 vCPU-minutes."]}}